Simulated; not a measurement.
{"property": "capture of carriers at a defect's level", "host": "wurtzite ZnO", "formula": "ZnO", "space_group": "P6_3mc", "defect": "a vacancy of Zn", "symbol": "v_Zn", "level": "(+1/0)", "series": ["Capture at the levels of v_Zn in wurtzite ZnO", "Capture at the (+1/0) level of v_Zn in wurtzite ZnO, alone and with a neighbouring defect", "Capture at the (+1/0) level of defects on a site of Zn in wurtzite ZnO", "Capture at the (+1/0) level of a vacancy on a cation's site, in several hosts"], "method": "Every value is calculated by DFT, and not measured, in our plane-wave PAW DFT code. Each is under its method's name: the screened hybrid HSE06; DD-r²SCAN, which is r²SCAN with a share of 1/ε∞ = 0.229 of unscreened exact exchange; the middle-range hybrid HISS; or plain r²SCAN, whose gap is too narrow. The cell has 140 sites, on r²SCAN's lattice, with one mean-value k-point and smooth cutoffs centred on 510 eV (HSE06 and HISS) and 540 eV (DD-r²SCAN and r²SCAN). Each charge's start came from a search of many sites, shapes and spins in r²SCAN and HSE06, on an earlier build. HSE06 relaxed those starts. To find two states that a downhill path joins, one charge's structure is then given the other charge and relaxed. Each method relaxed both states at those spins, and followed each along the line through the minima, with closed shells kept unpolarised. Lower electronic states were searched for at both minima's structures, and not at the other points. The points take a looser SCF tolerance than the default, which moved a test's energy by under 0.2 meV. Where the carrier leaves its orbital on the defect, the difference of the two curves is extended as a straight line. Levels have Kumagai and Oba's correction (Phys. Rev. B 89, 195205), and count from that method's own band edges. The ions beyond the cell are added, as a second vibration that a point charge displaces, to the relaxation energies, Huang–Rhys factors, light, barriers and cross-sections. Cross-sections follow Alkauskas, Yan and Van de Walle (Phys. Rev. B 90, 075202), on each method's anharmonic curves. All take HSE06's electron–phonon coupling with the bands within 26 meV of the edge, uncorrected for the cell's charge, and a point charge's Sommerfeld factor at HSE06's harmonic mean mass. That analysis is by our own code. There is no spin–orbit coupling, dispersion term, vibrational entropy or narrowing of the gap by vibrations.", "lab_check": {"result": "This kind missed most of the marks that were set before it was compared with measurements. Only its levels passed. The figures are HSE06's, mostly for Si, Ge and GaN, and no gate oxide or silicon nitride was checked.", "levels": "Passed in HSE06 and DD-r²SCAN, and missed in the other two. 55 of 57 were found, and missed by 0.13 eV on average (10% of the gap), and by up to 0.67. DD-r²SCAN's missed by 0.13, HISS's by 0.18 and r²SCAN's by 0.28. Differences within a host missed by 0.14 eV, which is 90% of their mean size, though those over 0.2 eV had the right sign in 93% of pairs. The only three in oxides (Ga₂O₃ and ZnO) were all about 0.4 eV too shallow (34 to 71% of their depth). HSE06's gaps of GaN and AlN are 8% too narrow, and the other hybrids' 5 to 16% too wide. Oxides' gaps may be further off.", "relaxation_energies": "Missed. 20 were too large by 0.17 eV on average (53% of the measured mean), as an offset and not a factor, and the other hybrids' were larger still. In GaN about 0.07 eV of that comes from how the measured ones are defined. Changes within a host were good to 28%, and those over 0.1 eV had the right sign in 96% of pairs. Ten phonon energies were 37% too low, largely as they leave out the ions beyond the cell.", "light": "Missed. All 16 energies were too low, by 0.45 eV on average (17%; DD-r²SCAN's missed by 12% and HISS's by 11%) and by up to 1.3 in ZnO, though changes over 0.2 eV within a host all had the right sign. Ten widths in GaN were within 11% on average, but their order was unreliable.", "cross_sections": "Missed badly. 30 of 44 got a value. The 16 that release under three times their relaxation energy were off by a median factor of 10, and by up to 10⁵. The other 14 were off by a median factor of about 6,000, and by up to 10¹⁰ or more, nearly all too low, as were all 7 at attractive centres.", "barriers": "Missed. The cross-sections' own had a value for only 11, which missed by 0.02 eV on average, or as much as their size. Of the 16 classical barriers on the curves, 8 were under 0.1 eV, and the rest were 0.12 to 2.3 eV. So a high barrier or a small cross-section here doesn't show that the real capture is slow."}, "known_error": "A random sample, of 69 levels of 25 defects, was repeated in HSE06 in a cell about twice as large, at one k-point. In gaps over 2 eV the levels moved by 0.3% of the gap on average, the relaxation energies by 1.5% of their mean and the barriers by 5% of theirs. In narrower gaps those were 1.3%, 7% and 27%, the last mostly in a few cases. Cross-sections typically moved under twofold, but at worst by over 10⁵ (in Ge). By the later, fuller set of those repeats, about one in nine distances between the minima, and one in seven Huang–Rhys factors, moved by 10% or more. Searching 26 crossings in all coordinates changed their barriers by about 20% of their mean, and lowered 5 by over 0.1 eV. In a small cell, VASP's HSE06 repeated 172 sums of the two relaxation energies to 0.3% of their mean in the wider gaps, and to 0.5% in the narrower. In one more it ended in another electronic state, and was 55% higher. A barrier that rests on an extended curve is rough. Searching 61 defects again, with three times the random moves, found a lower state at 7 of their 183 stable charges (4%).", "definitions": "Q is the mass-weighted distance along the straight line from the higher charge's minimum (x = 0) to the lower's (x = 1). A charge's relaxation energy is its energy at the other's structure above its own minimum. Its phonon energy is from the cell's curvature along Q about that minimum, and its Huang–Rhys factor counts the phonons in its relaxation. A barrier on the curves is the least classical energy at which the two states meet, with the carrier at its band's edge. Tunnelling or a crossing off the line can make a real activation energy far lower, and a repulsive centre's field adds to it. Marcus's is (released − λ)²/4λ, for the mean relaxation energy λ, where the two are within twofold. A capture is inverted if it releases more than the final charge's relaxation energy. Light's energies are vertical ones, between the level and that band's edge. They're given where they lie in the gap and both charges keep the carrier on the defect, and don't show that it glows. A width is at half height, for a Gaussian. It takes one vibration along the line for all those in the cell, and so is narrower than they would give wherever soft and stiff ones both take part. A cross-section is for direct capture by many phonons alone, into one final structure, and is the coefficient over √(3kT/m), with the density-of-states mass. It leaves out capture through excited or hydrogen-like states, other vibrations, Auger capture and light, so a real one can be far larger. The carrier is taken to be in its band, though many oxides trap holes by themselves. A host's atom between the sites, with an empty site beside it, has sometimes just swung aside by about 1 Å, with its bonds whole. A small v is a vacancy.", "notes_with_values_in_HSE06_unless_they_name_another_method": ["Some of these results are doubtful; see the notes after them."], "band_gap_eV": {"HSE06": 2.54, "DD-r²SCAN": 3.35, "HISS": 3.46, "r²SCAN": 1.26}, "level_above_valence_band_eV": {"HSE06": 0.35, "DD-r²SCAN": 0.86, "HISS": 0.87, "r²SCAN": -0.18}, "distance_between_the_minima_u½Å": {"HSE06": 2.65, "DD-r²SCAN": 2.85, "HISS": 2.93, "r²SCAN": 0.52}, "longest_move_of_an_atom_Å": {"HSE06": 0.16, "DD-r²SCAN": 0.17, "HISS": 0.18, "r²SCAN": 0.03}, "part_of_each_relaxation_energy_from_ions_beyond_the_cell_eV": 0.21, "states": [{"charge": 1, "net_spin_μB": 3, "structure_in_HSE06": "A 4-fold site of Zn is empty.", "relaxation_energy_eV": {"HSE06": 0.56, "DD-r²SCAN": 0.76, "HISS": 0.93, "r²SCAN": 0.22}, "phonon_energy_meV": {"HSE06": 23, "DD-r²SCAN": 25, "HISS": 26, "r²SCAN": 21}, "Huang_Rhys_factor": {"HSE06": 18.0, "DD-r²SCAN": 25.0, "HISS": 31.0, "r²SCAN": 3.7}}, {"charge": 0, "net_spin_μB": 2, "structure_in_HSE06": "A 4-fold site of Zn is empty.", "relaxation_energy_eV": {"HSE06": 0.63, "DD-r²SCAN": 0.93, "HISS": 1.08, "r²SCAN": 0.23}, "phonon_energy_meV": {"HSE06": 28, "DD-r²SCAN": 29, "HISS": 31, "r²SCAN": 24}, "Huang_Rhys_factor": {"HSE06": 18.0, "DD-r²SCAN": 27.0, "HISS": 31.0, "r²SCAN": 3.7}}], "electron_capture": {"reaction": "v_Zn(+1) + e⁻ → v_Zn(0)", "centre": "attractive", "energy_released_eV": {"HSE06": 2.2, "DD-r²SCAN": 2.49, "HISS": 2.59, "r²SCAN": 1.44}, "barrier_rests_on_an_extended_curve_in": "DD-r²SCAN, HISS and r²SCAN", "barrier_on_the_curves_eV": {"HSE06": "not found, as the level stops moving", "DD-r²SCAN": "0.6 to 0.9, by where the extension begins"}, "Marcus's_barrier_eV": {"HSE06": 1.08, "DD-r²SCAN": 0.8, "HISS": 0.62, "r²SCAN": 1.64}, "emitted_light_eV": {"HSE06": 1.57, "DD-r²SCAN": 1.56, "HISS": 1.51, "r²SCAN": 1.21}, "its_width_at_0_K_eV": {"HSE06": 0.31, "HISS": 0.47, "r²SCAN": 0.29}, "absorbed_light_that_frees_the_carrier_eV": {"DD-r²SCAN": 3.25}, "doubts_on_the_cross_section": "An attractive centre often captures much faster through its hydrogen-like states.", "direct_multiphonon_cross_section_at_300_K_cm²": {"HISS": 5.1e-21, "r²SCAN": "under 1e-24"}, "in_HSE06": {"coupling_eV_per_u½Å": 0.0043, "coupling_taken_at": "v_Zn(0)", "Sommerfeld_factor_at_300_K": 8.9}}, "hole_capture": {"reaction": "v_Zn(0) + h⁺ → v_Zn(+1)", "centre": "neutral", "energy_released_eV": {"HSE06": 0.35, "DD-r²SCAN": 0.86, "HISS": 0.87, "r²SCAN": -0.18}, "barrier_rests_on_an_extended_curve_in": "DD-r²SCAN", "barrier_on_the_curves_eV": {"HSE06": 0.03, "DD-r²SCAN": 0.0, "HISS": 0.0}, "Marcus's_barrier_eV": {"HSE06": 0.03, "DD-r²SCAN": 0.0, "HISS": 0.0, "r²SCAN": 0.18}, "emitted_light_eV": {"DD-r²SCAN": 0.1}, "absorbed_light_that_frees_the_carrier_eV": {"HSE06": 0.98, "DD-r²SCAN": 1.79, "HISS": 1.95}, "doubts_on_the_cross_section": "With the coupling at v_Zn(0) instead, HSE06 gives 2.5e-17 cm².", "direct_multiphonon_cross_section_at_300_K_cm²": {"HSE06": 3.7e-15, "DD-r²SCAN": 9.3e-15, "HISS": 8.8e-15, "r²SCAN": 4.3e-19}, "its_range_among_the_hybrids_in_decades": 0.4, "in_HSE06": {"coupling_eV_per_u½Å": 0.018, "coupling_taken_at": "v_Zn(+1)", "Sommerfeld_factor_at_300_K": 1.0, "coefficient_at_300_K_cm³_per_s": 3.3e-08, "cross_section_cm²": {"150 K": 4.9e-15, "450 K": 3.2e-15}, "its_activation_energy_near_300_K_eV": -0.01}}, "agreement_between_methods": {"the_level_lies": {"in the gap's lower half": "HSE06, DD-r²SCAN and HISS", "outside the gap": "r²SCAN"}, "the_lower_barrier_on_the_curves_is": {"the hole's": "HISS and r²SCAN"}, "the_electron's_capture_is": {"inverted": "HSE06, DD-r²SCAN, HISS and r²SCAN"}, "the_hole's_capture_is": {"not inverted": "HSE06, HISS and r²SCAN", "inverted": "DD-r²SCAN"}, "range_of_λ_among_the_hybrids_as_percent_of_its_mean": 51}, "atoms_in_HSE06": {"orbital_that_takes_the_carrier": "By Löwdin's projections at x = 0.5 and one k-point, which can make like atoms differ, it has 56% on O3 (mostly p) and 12% on O1 (mostly p), and 4% on the half of the atoms that is furthest from the defect.", "bonds_and_near_distances_that_change_most_Å_from_+1_to_0": ["O3–Zn1 2.017 → 1.893", "O4–O3 3.643 → 3.520", "O2–O3 3.637 → 3.514", "O3–Zn2 2.007 → 1.897", "O3–Zn3 2.008 → 1.897", "O2–O1 3.413 → 3.517", "Zn3–O7 1.951 → 2.005", "Zn2–O6 1.952 → 2.006", "Zn1–O5 1.941 → 1.996"], "shortest_distances_between_a_vacancy's_neighbours_Å": ["O–O 3.42 → 3.41 (3.21 in the perfect crystal)", "O–O 3.41 → 3.52 (3.21 in the perfect crystal)", "O–O 3.42 → 3.52 (3.21 in the perfect crystal)", "O–O 3.64 → 3.51 (3.24 in the perfect crystal)", "O–O 3.64 → 3.52 (3.24 in the perfect crystal)", "O–O 3.64 → 3.66 (3.24 in the perfect crystal)"], "columns": "atom | place at x = 0, in Å from the defect's middle | move to x = 1, in Å | moments at x = 0 and 1, in μB | Bader charges likewise", "nearest_atoms": ["O1 | 0.00 0.00 1.98 | 0.03 -0.02 0.12 | 0.10 0.03 | -1.25 -1.28", "O2 | 1.82 1.05 -0.71 | 0.01 0.01 -0.01 | 0.80 0.81 | -0.79 -0.78", "O3 | -1.82 1.05 -0.71 | 0.14 -0.08 0.04 | 0.82 0.03 | -0.78 -1.27", "O4 | 0.00 -2.10 -0.71 | 0.00 -0.01 -0.01 | 0.81 0.81 | -0.78 -0.78", "O5 | 0.00 0.00 -3.25 | -0.01 0.01 -0.02 | 0.01 0.01 | -1.29 -1.29", "Zn1 | -1.62 0.93 -2.71 | -0.01 0.01 0.15 | 0.02 0.00 | 1.32 1.30", "Zn2 | -1.61 2.90 0.06 | 0.00 -0.15 -0.06 | 0.02 0.00 | 1.32 1.30", "Zn3 | -3.31 -0.05 0.05 | 0.13 0.07 -0.05 | 0.02 0.00 | 1.32 1.30", "O6 | -3.23 3.73 -0.63 | 0.00 0.02 0.01 | 0.03 0.00 | -1.29 -1.31", "O7 | -4.85 0.93 -0.63 | -0.01 -0.01 0.01 | 0.03 0.00 | -1.29 -1.31"]}, "curves_in_HSE06": {"columns": "x | Q in u½Å | the cell's energy in eV above its own minimum, of v_Zn(+1) | of v_Zn(0). Brackets mark a point that the curve leaves out, as one charge's electrons are changing their state there or before it, and a dash one that wasn't obtained.", "points": ["-2.44 | -6.48 | 2.584 | (3.374)", "-1.77 | -4.69 | 1.389 | (2.097)", "-1.15 | -3.05 | 0.596 | 1.230", "-0.57 | -1.52 | 0.149 | 0.708", "0.00 | 0.00 | 0.000 | 0.419", "0.25 | 0.66 | 0.028 | 0.289", "0.50 | 1.33 | 0.105 | 0.146", "0.75 | 1.99 | 0.218 | 0.039", "1.00 | 2.65 | 0.349 | 0.000", "1.48 | 3.92 | (0.647) | 0.157", "1.93 | 5.12 | – | 0.612", "2.39 | 6.34 | – | 1.409", "2.87 | 7.60 | – | 2.607"]}, "host_crystal": {"primitive_cell_Å": ["3.2354 0.0000 0.0000", "-1.6177 2.8020 0.0000", "0.0000 0.0000 5.2115"], "supercell_matrix": [[2, 4, -1], [1, -3, -1], [-4, -3, -1]], "nearest_image_Å": 12.4, "means_over_directions_in_r²SCAN": {"optical_permittivity": 4.36, "static_permittivity": 9.08, "mean_longitudinal_optical_phonon_meV": 70}, "masses_of_one_band_and_valley_in_HSE06": {"electron": {"density_of_states": 0.25, "harmonic_mean": 0.25}, "hole": {"density_of_states": 1.7, "harmonic_mean": 0.7}}}, "notes_on_the_results": {"notes_with_values_in_HSE06_unless_they_name_another_method": ["In HSE06 the level stops moving along the line before it reaches the conduction band. An excited state, which an extended curve may follow, or other motions could still take it there, so this doesn't show that electrons are captured slowly.", "In HSE06 the carrier moves to other atoms on the way to the conduction band, and the curves follow it. Its first orbital might still reach the band.", "In DD-r²SCAN the range of the electron's barrier includes an extension from a point at which two orbitals seem to mix, which tends to be too high.", "In DD-r²SCAN the carrier changes its orbital on the defect between the minima. The curves keep to one orbital, so barriers beyond that change are less sure.", "In r²SCAN the level lies outside the gap, so one of the two charges would give up its carrier to a band.", "In r²SCAN the carrier's orbital reaches across much of the cell, so its values may depend on the cell's size."]}, "run_times": ["HSE06 relaxation and search for lower electronic states in our DFT code, 3 runs (139 atoms): 23 to 38 s each on one H200.", "HSE06 in our DFT code: both charges' relaxations, the points of both curves, and the searches for lower electronic states (139 atoms): 202 s on one H200.", "HSE06 relaxation of the perfect supercell, and band edges in the primitive cell, in our DFT code (140 atoms): 13 s on one H200.", "HSE06 electron–phonon couplings with the band edges in our DFT code (139 atoms): 136 s on one H200.", "DD-r²SCAN in our DFT code: both charges' relaxations, the points of both curves, and the searches for lower electronic states (139 atoms): 308 s on one H200.", "DD-r²SCAN relaxation of the perfect supercell, and band edges in the primitive cell, in our DFT code (140 atoms): 17 s on one H200.", "HISS in our DFT code: both charges' relaxations, the points of both curves, and the searches for lower electronic states (139 atoms): 267 s on one H200.", "HISS relaxation of the perfect supercell, and band edges in the primitive cell, in our DFT code (140 atoms): 26 s on one H200.", "r²SCAN in our DFT code: both charges' relaxations, the points of both curves, and the searches for lower electronic states (139 atoms): 703 s on 32 vCPUs (AMD EPYC).", "r²SCAN relaxation of the perfect supercell, and band edges in the primitive cell, in our DFT code (140 atoms): 12 s on 32 vCPUs (AMD EPYC)."]}